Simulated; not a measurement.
{"material": "amorphous Mg₁O₀.₈₆N₀.₁ on GaAs", "family": "amorphous insulators on silicon, germanium and other cubic channels", "design": {"channel": "GaAs", "host": "Mg", "guest": null, "share": 0.4, "nitrogen": 0.1}, "what": "one periodic stack of amorphous Mg₁O₀.₈₆N₀.₁ and GaAs(001), with two interfaces", "formula": "Ga48Mg88As40N10O85", "method": "A stack is periodic, with two abrupt interfaces on GaAs(001), and has no native oxide, interlayer, hydrogen or fixed charge. Both of the channel's faces end in Ga. The insulator has just enough extra anions to take the electrons of the faces' cut bonds. The insulator was melted and quenched between the faces by the learned potential PET-MAD, with every mass set to 25 u, under restraints that keep the channel whole, its back bonds free of anions, the anions apart and the film unpolarised. Then r²SCAN relaxed it for up to about eight steps at one k-point, with the channel's inner planes held, and lined up the two sides by the potentials at their atoms. The insulator's edges are medians over 6 cells of the glass alone, which PET-MAD quenched and r²SCAN relaxed. They are from PBE0 with 1/ε∞ of exact exchange, in one snapshot of PET-MAD's zero-point and 300 K vibrations. The channel's edges are HSE06's at r²SCAN's lattice, with the valence edge raised as spin–orbit coupling raises r²SCAN's. The code is our DFT code, but for the channel's lattice and spin–orbit shift and the glass's ε∞, which are VASP's.", "check_against_measurements": {"summary": "This method failed its check, against internal photoemission from one group on 12 channels and photoemission from seven groups on silicon. Between channels, a change in the insulator's conduction edge over the channel's valence edge was 0.68 eV off (root mean square), where 0.5 was allowed and predicting no change gives 0.70. A change of insulator was 0.69 eV off for electrons, against 0.64, and 0.87 for holes, against 0.92. Without silica, both were about twice as far off as predicting no change. Against internal photoemission, the conduction edges of insulators other than silica lay 0.5 eV too low on silicon, on average, and 0.5 eV too high on germanium. Barriers for holes were 0.7 eV too high on average, and Al₂O₃'s and HfO₂'s on silicon 0.9 to 2.3 eV too high. Nine of the alloy channels weren't compared, SiGe among them. The channel's gap, which the barrier for electrons subtracts, is unchecked, as are the density, the permittivity and the bonds.", "properties": {}}, "caveats": ["The potential feels no long-range field, and it sets where the ions near the interface end up, and so the interface's dipole. Melting eight pairs again in r²SCAN moved their mean barriers by up to 0.7 eV, and the standard errors leave that out.", "A stack has a gap if r²SCAN gives it over 0.3 eV at its one k-point. The others are averaged in, and the mean is unsound if they are the majority.", "By our own rule, a cell is partly crystallised if its cations' strongest Bragg peak is over half a perfect crystal's. Glassy ones have 0.15 to 0.4 of it, and some lie between.", "The hybrid's gaps of these glasses can miss those of real films by about 2 eV either way. Silica's is 9.9 eV against a measured 8.9 (Afanas'ev and Stesmans, 2000)."], "this_stack": {"electron_barrier_ev": 1.317, "hole_barrier_ev": 1.636, "r2scan_gap_at_one_k_point_ev": 1.511}, "mean_of_all_stacks": {"electron_barrier_ev": 1.201, "hole_barrier_ev": 1.752, "percent_with_a_gap": 90.0}, "partly_crystallised": false, "strongest_bragg_peak_of_the_cations": 0.195, "mean_atom_of_the_channel_faces": {"bonds_to_insulator_anions": 1.938, "bonds_to_insulator_cations": 0.562, "bonds_along_the_face": 0.0, "share_with_under_four_bonds": 0.188}, "largest_force_left_ev_angstrom": 0.13, "quench_ps": 14.1, "structure_from_learned_potential": {"lattice_angstrom": [[11.336, 0.0, 0.0], [0.0, 11.336, 0.0], [0.0, 0.0, 33.567]], "sites_fractional": [["Ga", 0.9724, 0.9997, 0.4217], ["Ga", 0.2696, 0.2903, 0.4222], ["Ga", 0.0538, 0.5231, 0.425], ["Ga", 0.2477, 0.748, 0.4322], ["Ga", 0.5473, 0.0305, 0.4086], ["Ga", 0.7018, 0.2583, 0.4336], ["Ga", 0.4715, 0.5118, 0.4298], ["Ga", 0.7882, 0.7481, 0.4217], ["As", 0.13, 0.3784, 0.3775], ["As", 0.3761, 0.1311, 0.3828], ["As", 0.1265, 0.88, 0.3865], ["As", 0.3716, 0.64, 0.3828], ["As", 0.6137, 0.3906, 0.3844], ["As", 0.8592, 0.1375, 0.3812], ["As", 0.6374, 0.8604, 0.3796], ["As", 0.8953, 0.615, 0.3804], ["Ga", 0.9943, 0.2442, 0.338], ["Ga", 0.2488, 0.9986, 0.3399], ["Ga", 0.0076, 0.755, 0.339], ["Ga", 0.2557, 0.5077, 0.3377], ["Ga", 0.5033, 0.2578, 0.3387], ["Ga", 0.7568, 0.0034, 0.3374], ["Ga", 0.5, 0.7492, 0.3377], ["Ga", 0.7504, 0.4969, 0.3395], ["As", 0.125, 0.125, 0.2955], ["As", 0.375, 0.375, 0.2955], ["As", 0.125, 0.625, 0.2955], ["As", 0.375, 0.875, 0.2955], ["As", 0.625, 0.125, 0.2955], ["As", 0.875, 0.375, 0.2955], ["As", 0.625, 0.625, 0.2955], ["As", 0.875, 0.875, 0.2955], ["Ga", 0.0, 0.0, 0.2533], ["Ga", 0.25, 0.25, 0.2533], ["Ga", 0.0, 0.5, 0.2533], ["Ga", 0.25, 0.75, 0.2533], ["Ga", 0.5, 0.0, 0.2533], ["Ga", 0.75, 0.25, 0.2533], ["Ga", 0.5, 0.5, 0.2533], ["Ga", 0.75, 0.75, 0.2533], ["As", 0.125, 0.375, 0.2111], ["As", 0.375, 0.125, 0.2111], ["As", 0.125, 0.875, 0.2111], ["As", 0.375, 0.625, 0.2111], ["As", 0.625, 0.375, 0.2111], ["As", 0.875, 0.125, 0.2111], ["As", 0.625, 0.875, 0.2111], ["As", 0.875, 0.625, 0.2111], ["Ga", 0.0, 0.25, 0.1689], ["Ga", 0.25, 0.0, 0.1689], ["Ga", 0.0, 0.75, 0.1689], ["Ga", 0.25, 0.5, 0.1689], ["Ga", 0.5, 0.25, 0.1689], ["Ga", 0.75, 0.0, 0.1689], ["Ga", 0.5, 0.75, 0.1689], ["Ga", 0.75, 0.5, 0.1689], ["As", 0.125, 0.125, 0.1266], ["As", 0.375, 0.375, 0.1266], ["As", 0.125, 0.625, 0.1266], ["As", 0.375, 0.875, 0.1266], ["As", 0.625, 0.125, 0.1266], ["As", 0.875, 0.375, 0.1266], ["As", 0.625, 0.625, 0.1266], ["As", 0.875, 0.875, 0.1266], ["Ga", 0.001, 0.0002, 0.0826], ["Ga", 0.2478, 0.2549, 0.0854], ["Ga", 0.0006, 0.4991, 0.0824], ["Ga", 0.2497, 0.7541, 0.084], ["Ga", 0.4904, 0.0069, 0.0871], ["Ga", 0.7533, 0.2526, 0.0834], ["Ga", 0.5016, 0.4947, 0.0839], ["Ga", 0.754, 0.7459, 0.0861], ["As", 0.1375, 0.379, 0.0413], ["As", 0.378, 0.1368, 0.0423], ["As", 0.1412, 0.8901, 0.0378], ["As", 0.3744, 0.6216, 0.0433], ["As", 0.626, 0.3737, 0.0386], ["As", 0.8771, 0.1301, 0.0402], ["As", 0.6146, 0.8732, 0.0515], ["As", 0.8641, 0.6251, 0.038], ["Ga", 0.0209, 0.2495, 0.9988], ["Ga", 0.2542, 0.0536, 0.9916], ["Ga", 0.0416, 0.7194, 0.0128], ["Ga", 0.2422, 0.5287, 0.9952], ["Ga", 0.5182, 0.2295, 0.9959], ["Ga", 0.7209, 0.007, 0.0115], ["Ga", 0.5078, 0.7447, 0.0071], ["Ga", 0.7061, 0.5106, 0.9883], ["N", 0.999, 0.3315, 0.9523], ["Mg", 0.2834, 0.8656, 0.9302], ["Mg", 0.0628, 0.4065, 0.8708], ["Mg", 0.7337, 0.9666, 0.4744], ["Mg", 0.2072, 0.8474, 0.8497], ["O", 0.4388, 0.1123, 0.8423], ["O", 0.4522, 0.7725, 0.7265], ["O", 0.8338, 0.3168, 0.4598], ["Mg", 0.1759, 0.6391, 0.9241], ["Mg", 0.7628, 0.283, 0.5143], ["Mg", 0.148, 0.0869, 0.7161], ["O", 0.9113, 0.3181, 0.8682], ["O", 0.1412, 0.5646, 0.6481], ["O", 0.0775, 0.4271, 0.8143], ["Mg", 0.9485, 0.7403, 0.6521], ["O", 0.7036, 0.7492, 0.7528], ["O", 0.6622, 0.459, 0.6123], ["O", 0.8156, 0.7217, 0.5528], ["Mg", 0.7314, 0.5939, 0.8927], ["Mg", 0.7674, 0.551, 0.6572], ["Mg", 0.2294, 0.3229, 0.8166], ["O", 0.5979, 0.8868, 0.5002], ["Mg", 0.8334, 0.4963, 0.4785], ["O", 0.2302, 0.9338, 0.7083], ["Mg", 0.5053, 0.9697, 0.9467], ["O", 0.6522, 0.0938, 0.4439], ["Mg", 0.3043, 0.0694, 0.5614], ["N", 0.6594, 0.1677, 0.5563], ["Mg", 0.4235, 0.763, 0.7834], ["Mg", 0.2204, 0.3313, 0.7311], ["O", 0.6134, 0.3003, 0.4789], ["Mg", 0.5839, 0.6526, 0.7125], ["O", 0.0374, 0.5049, 0.5627], ["Mg", 0.8497, 0.3223, 0.9225], ["O", 0.28, 0.7273, 0.5621], ["O", 0.5209, 0.3351, 0.7796], ["Mg", 0.6097, 0.9812, 0.5512], ["Mg", 0.8334, 0.162, 0.5799], ["Mg", 0.8545, 0.7634, 0.7265], ["N", 0.8423, 0.8732, 0.6765], ["O", 0.2903, 0.426, 0.7748], ["Mg", 0.7631, 0.7551, 0.962], ["Mg", 0.4134, 0.929, 0.7069], ["O", 0.6841, 0.9343, 0.6015], ["Mg", 0.3098, 0.3488, 0.5009], ["O", 0.9346, 0.0884, 0.8144], ["O", 0.987, 0.1068, 0.6905], ["O", 0.7274, 0.5328, 0.8365], ["O", 0.8278, 0.7314, 0.9085], ["Mg", 0.7756, 0.879, 0.8838], ["O", 0.5253, 0.678, 0.5603], ["O", 0.5173, 0.8874, 0.8137], ["Mg", 0.6233, 0.0923, 0.621], ["O", 0.8264, 0.3936, 0.6751], ["Mg", 0.9882, 0.6742, 0.5716], ["Mg", 0.8963, 0.988, 0.7218], ["Mg", 0.888, 0.0191, 0.6457], ["Mg", 0.0162, 0.4797, 0.6213], ["Mg", 0.9856, 0.7156, 0.885], ["O", 0.8894, 0.6034, 0.6183], ["O", 0.0243, 0.8332, 0.8457], ["Mg", 0.6811, 0.8414, 0.6508], ["N", 0.1047, 0.6098, 0.9796], ["O", 0.7371, 0.46, 0.5265], ["Mg", 0.0979, 0.9657, 0.5903], ["O", 0.4616, 0.349, 0.5398], ["Mg", 0.1866, 0.8227, 0.524], ["O", 0.0742, 0.8139, 0.6191], ["Mg", 0.3384, 0.6707, 0.6971], ["O", 0.3149, 0.8031, 0.4801], ["Mg", 0.035, 0.9515, 0.892], ["O", 0.7259, 0.2129, 0.9126], ["O", 0.1242, 0.8091, 0.9162], ["O", 0.4355, 0.8089, 0.9619], ["O", 0.6022, 0.0889, 0.9795], ["Mg", 0.0525, 0.3327, 0.5591], ["Mg", 0.671, 0.3543, 0.7493], ["O", 0.5184, 0.2517, 0.632], ["Mg", 0.9754, 0.5071, 0.9506], ["Mg", 0.4553, 0.2282, 0.7376], ["O", 0.3784, 0.3866, 0.4475], ["Mg", 0.9209, 0.2541, 0.6648], ["O", 0.92, 0.6242, 0.7015], ["N", 0.2442, 0.0556, 0.6247], ["O", 0.6905, 0.52, 0.7353], ["Mg", 0.1037, 0.0922, 0.815], ["O", 0.6259, 0.6585, 0.9801], ["Mg", 0.4191, 0.4009, 0.664], ["Mg", 0.3275, 0.4154, 0.5719], ["Mg", 0.6187, 0.0759, 0.7137], ["Mg", 0.775, 0.5559, 0.5734], ["O", 0.3471, 0.778, 0.8851], ["O", 0.1747, 0.0224, 0.8651], ["O", 0.5068, 0.3841, 0.873], ["O", 0.8658, 0.8814, 0.4435], ["N", 0.7589, 0.4722, 0.9382], ["Mg", 0.0147, 0.3089, 0.7725], ["Mg", 0.1539, 0.5278, 0.7742], ["Mg", 0.4438, 0.4836, 0.7621], ["O", 0.0455, 0.7264, 0.5195], ["Mg", 0.3799, 0.6415, 0.5209], ["O", 0.7458, 0.0263, 0.749], ["O", 0.4404, 0.9565, 0.5617], ["N", 0.1648, 0.1932, 0.7697], ["Mg", 0.8374, 0.4036, 0.8246], ["Mg", 0.6119, 0.3377, 0.9174], ["O", 0.0248, 0.0889, 0.4645], ["O", 0.0695, 0.4276, 0.7304], ["O", 0.3187, 0.54, 0.9408], ["O", 0.6353, 0.6744, 0.6561], ["Mg", 0.4251, 0.9294, 0.5018], ["Mg", 0.8934, 0.7832, 0.5003], ["O", 0.1865, 0.2622, 0.47], ["O", 0.4406, 0.5279, 0.7048], ["O", 0.753, 0.8987, 0.8286], ["O", 0.2745, 0.8647, 0.7957], ["O", 0.6077, 0.9439, 0.8988], ["Mg", 0.2192, 0.8881, 0.6509], ["O", 0.7743, 0.6723, 0.4713], ["O", 0.3418, 0.7635, 0.6445], ["Mg", 0.7972, 0.1562, 0.784], ["Mg", 0.8257, 0.8881, 0.5724], ["Mg", 0.6816, 0.6117, 0.7853], ["Mg", 0.1148, 0.5633, 0.5094], ["Mg", 0.4135, 0.8072, 0.5878], ["Mg", 0.9997, 0.2726, 0.471], ["O", 0.0053, 0.463, 0.4744], ["O", 0.5282, 0.012, 0.6672], ["O", 0.2218, 0.2778, 0.5665], ["Mg", 0.6657, 0.8929, 0.779], ["Mg", 0.5209, 0.1959, 0.5118], ["O", 0.1268, 0.1342, 0.9737], ["O", 0.3764, 0.1027, 0.5007], ["O", 0.9805, 0.8706, 0.7554], ["Mg", 0.5804, 0.3211, 0.5825], ["O", 0.6101, 0.2468, 0.7092], ["Mg", 0.6799, 0.3072, 0.659], ["Mg", 0.1218, 0.2335, 0.9256], ["O", 0.0435, 0.5599, 0.8979], ["Mg", 0.3084, 0.125, 0.8801], ["Mg", 0.3643, 0.3815, 0.9105], ["Mg", 0.1587, 0.8306, 0.7508], ["O", 0.4651, 0.0552, 0.7463], ["Mg", 0.5377, 0.2576, 0.831], ["Mg", 0.9155, 0.9121, 0.8088], ["Mg", 0.5473, 0.5303, 0.8461], ["O", 0.2744, 0.5026, 0.5239], ["O", 0.5132, 0.5838, 0.4791], ["N", 0.1541, 0.9969, 0.5348], ["Mg", 0.8692, 0.4635, 0.7264], ["N", 0.8388, 0.3295, 0.7702], ["O", 0.1911, 0.662, 0.7369], ["Mg", 0.6353, 0.713, 0.5118], ["O", 0.3349, 0.2645, 0.6932], ["O", 0.5026, 0.6111, 0.7973], ["O", 0.3844, 0.5031, 0.6172], ["Mg", 0.8379, 0.1554, 0.8625], ["O", 0.8765, 0.0164, 0.8983], ["N", 0.2253, 0.2934, 0.8811], ["Mg", 0.442, 0.6638, 0.9259], ["O", 0.1564, 0.6248, 0.4499], ["O", 0.8414, 0.9488, 0.5188], ["O", 0.9325, 0.2292, 0.5329], ["O", 0.3348, 0.0267, 0.9423], ["Mg", 0.1642, 0.21, 0.6166], ["O", 0.4721, 0.3041, 0.9509], ["Mg", 0.5135, 0.8087, 0.8664], ["Mg", 0.2001, 0.0942, 0.4863], ["Mg", 0.5718, 0.4442, 0.5063], ["Mg", 0.9816, 0.0509, 0.5219], ["Mg", 0.254, 0.6395, 0.613], ["Mg", 0.5393, 0.5897, 0.6127], ["Mg", 0.6008, 0.024, 0.845], ["Mg", 0.0851, 0.5748, 0.7004], ["O", 0.5669, 0.6547, 0.8872], ["Mg", 0.3947, 0.1358, 0.6523], ["O", 0.7808, 0.1664, 0.6388], ["O", 0.6877, 0.1657, 0.8297], ["O", 0.9346, 0.022, 0.5902], ["O", 0.7644, 0.9206, 0.9681], ["Mg", 0.7352, 0.0571, 0.9321], ["O", 0.0208, 0.3032, 0.6195], ["Mg", 0.3913, 0.0056, 0.7967]]}, "structure_after_r2scan": {"lattice_angstrom": [[11.336, 0.0, 0.0], [0.0, 11.336, 0.0], [0.0, 0.0, 33.567]], "sites_fractional": [["Ga", 0.9617, 0.9936, 0.4212], ["Ga", 0.2573, 0.2837, 0.4222], ["Ga", 0.0368, 0.5172, 0.4224], ["Ga", 0.2342, 0.7395, 0.4303], ["Ga", 0.5355, 0.0247, 0.4087], ["Ga", 0.6839, 0.2552, 0.4349], ["Ga", 0.4583, 0.5017, 0.4301], ["Ga", 0.7759, 0.7435, 0.4186], ["As", 0.1235, 0.3748, 0.3764], ["As", 0.3698, 0.1303, 0.3822], ["As", 0.1205, 0.8792, 0.3861], ["As", 0.3645, 0.6338, 0.3824], ["As", 0.6074, 0.389, 0.3845], ["As", 0.8549, 0.136, 0.3807], ["As", 0.6288, 0.8588, 0.3782], ["As", 0.8888, 0.6151, 0.3777], ["Ga", 0.9916, 0.241, 0.3381], ["Ga", 0.246, 0.9968, 0.3398], ["Ga", 0.006, 0.7542, 0.3386], ["Ga", 0.2514, 0.5032, 0.3377], ["Ga", 0.501, 0.2557, 0.3389], ["Ga", 0.7536, 0.0012, 0.3375], ["Ga", 0.4939, 0.7439, 0.3375], ["Ga", 0.7468, 0.4947, 0.3393], ["As", 0.125, 0.125, 0.2955], ["As", 0.375, 0.375, 0.2955], ["As", 0.125, 0.625, 0.2955], ["As", 0.375, 0.875, 0.2955], ["As", 0.625, 0.125, 0.2955], ["As", 0.875, 0.375, 0.2955], ["As", 0.625, 0.625, 0.2955], ["As", 0.875, 0.875, 0.2955], ["Ga", 0.0, 0.0, 0.2533], ["Ga", 0.25, 0.25, 0.2533], ["Ga", 0.0, 0.5, 0.2533], ["Ga", 0.25, 0.75, 0.2533], ["Ga", 0.5, 0.0, 0.2533], ["Ga", 0.75, 0.25, 0.2533], ["Ga", 0.5, 0.5, 0.2533], ["Ga", 0.75, 0.75, 0.2533], ["As", 0.125, 0.375, 0.2111], ["As", 0.375, 0.125, 0.2111], ["As", 0.125, 0.875, 0.2111], ["As", 0.375, 0.625, 0.2111], ["As", 0.625, 0.375, 0.2111], ["As", 0.875, 0.125, 0.2111], ["As", 0.625, 0.875, 0.2111], ["As", 0.875, 0.625, 0.2111], ["Ga", 0.0, 0.25, 0.1689], ["Ga", 0.25, 0.0, 0.1689], ["Ga", 0.0, 0.75, 0.1689], ["Ga", 0.25, 0.5, 0.1689], ["Ga", 0.5, 0.25, 0.1689], ["Ga", 0.75, 0.0, 0.1689], ["Ga", 0.5, 0.75, 0.1689], ["Ga", 0.75, 0.5, 0.1689], ["As", 0.125, 0.125, 0.1266], ["As", 0.375, 0.375, 0.1266], ["As", 0.125, 0.625, 0.1266], ["As", 0.375, 0.875, 0.1266], ["As", 0.625, 0.125, 0.1266], ["As", 0.875, 0.375, 0.1266], ["As", 0.625, 0.625, 0.1266], ["As", 0.875, 0.875, 0.1266], ["Ga", 0.0009, 0.9999, 0.0823], ["Ga", 0.2499, 0.2527, 0.0849], ["Ga", 0.0033, 0.4969, 0.0814], ["Ga", 0.2492, 0.7542, 0.0837], ["Ga", 0.4914, 0.0054, 0.0869], ["Ga", 0.7533, 0.2518, 0.083], ["Ga", 0.5036, 0.4929, 0.084], ["Ga", 0.7579, 0.7418, 0.0851], ["As", 0.141, 0.3775, 0.04], ["As", 0.3767, 0.1306, 0.0416], ["As", 0.1404, 0.8891, 0.0369], ["As", 0.3758, 0.6205, 0.0442], ["As", 0.624, 0.3698, 0.0381], ["As", 0.8764, 0.1281, 0.0397], ["As", 0.6168, 0.8705, 0.052], ["As", 0.8678, 0.6221, 0.0348], ["Ga", 0.0198, 0.2465, 0.9988], ["Ga", 0.2504, 0.0478, 0.9907], ["Ga", 0.0478, 0.7192, 0.0084], ["Ga", 0.2529, 0.526, 0.9941], ["Ga", 0.517, 0.2212, 0.9955], ["Ga", 0.7221, 0.0021, 0.0111], ["Ga", 0.5063, 0.7469, 0.008], ["Ga", 0.7023, 0.5022, 0.9863], ["N", 0.9947, 0.3297, 0.9524], ["Mg", 0.2782, 0.8567, 0.9307], ["Mg", 0.0608, 0.402, 0.868], ["Mg", 0.7212, 0.9621, 0.4726], ["Mg", 0.1982, 0.8373, 0.8474], ["O", 0.4338, 0.0984, 0.8422], ["O", 0.4434, 0.757, 0.7267], ["O", 0.815, 0.3083, 0.4615], ["Mg", 0.1991, 0.6387, 0.9184], ["Mg", 0.7417, 0.2777, 0.5163], ["Mg", 0.1393, 0.0764, 0.7181], ["O", 0.9093, 0.312, 0.8675], ["O", 0.0895, 0.5767, 0.6408], ["O", 0.0724, 0.4198, 0.8114], ["Mg", 0.9507, 0.7206, 0.6481], ["O", 0.6977, 0.7356, 0.7516], ["O", 0.6349, 0.4426, 0.6171], ["O", 0.7803, 0.7129, 0.5454], ["Mg", 0.7263, 0.5836, 0.8909], ["Mg", 0.7529, 0.5434, 0.658], ["Mg", 0.2251, 0.314, 0.815], ["O", 0.5849, 0.8769, 0.4962], ["Mg", 0.815, 0.4873, 0.479], ["O", 0.2307, 0.9298, 0.7084], ["Mg", 0.5012, 0.9647, 0.9469], ["O", 0.6464, 0.0896, 0.4408], ["Mg", 0.2979, 0.0423, 0.5607], ["N", 0.6398, 0.1578, 0.5554], ["Mg", 0.418, 0.7468, 0.7837], ["Mg", 0.217, 0.3168, 0.7307], ["O", 0.5913, 0.2946, 0.4786], ["Mg", 0.5767, 0.642, 0.713], ["O", 0.0078, 0.4828, 0.558], ["Mg", 0.8454, 0.3223, 0.9219], ["O", 0.2704, 0.7168, 0.5595], ["O", 0.5154, 0.3209, 0.7793], ["Mg", 0.5958, 0.9706, 0.5494], ["Mg", 0.8135, 0.1414, 0.5782], ["Mg", 0.8475, 0.7484, 0.7238], ["N", 0.8375, 0.8562, 0.6736], ["O", 0.2854, 0.4169, 0.7728], ["Mg", 0.759, 0.7469, 0.9621], ["Mg", 0.4119, 0.9164, 0.7098], ["O", 0.6708, 0.9223, 0.5997], ["Mg", 0.2856, 0.3352, 0.5032], ["O", 0.9302, 0.0765, 0.8148], ["O", 0.9819, 0.0922, 0.6894], ["O", 0.7222, 0.5201, 0.835], ["O", 0.8233, 0.7186, 0.9088], ["Mg", 0.7706, 0.8661, 0.8827], ["O", 0.5288, 0.6476, 0.5642], ["O", 0.5098, 0.8697, 0.8149], ["Mg", 0.6115, 0.0789, 0.6215], ["O", 0.8289, 0.3841, 0.6696], ["Mg", 0.9302, 0.6328, 0.5612], ["Mg", 0.8904, 0.9715, 0.7202], ["Mg", 0.8812, 0.0038, 0.6445], ["Mg", 0.9756, 0.4651, 0.6188], ["Mg", 0.9871, 0.7096, 0.889], ["O", 0.8532, 0.599, 0.6128], ["O", 0.0179, 0.8212, 0.8466], ["Mg", 0.6708, 0.8311, 0.6504], ["N", 0.1228, 0.6129, 0.9769], ["O", 0.7139, 0.4575, 0.527], ["Mg", 0.0896, 0.9612, 0.5913], ["O", 0.4396, 0.3405, 0.54], ["Mg", 0.1661, 0.8084, 0.5236], ["O", 0.0863, 0.8161, 0.6231], ["Mg", 0.3339, 0.6565, 0.6955], ["O", 0.2999, 0.7874, 0.4788], ["Mg", 0.0311, 0.9441, 0.8917], ["O", 0.7277, 0.2033, 0.9126], ["O", 0.1142, 0.808, 0.9196], ["O", 0.4339, 0.802, 0.9611], ["O", 0.6016, 0.081, 0.9794], ["Mg", 0.0321, 0.3156, 0.5584], ["Mg", 0.6646, 0.3398, 0.749], ["O", 0.5093, 0.2274, 0.633], ["Mg", 0.0065, 0.5023, 0.9504], ["Mg", 0.4518, 0.2106, 0.7388], ["O", 0.3624, 0.3804, 0.4478], ["Mg", 0.9182, 0.2383, 0.6629], ["O", 0.9066, 0.6068, 0.6993], ["N", 0.2416, 0.0521, 0.6215], ["O", 0.6843, 0.5045, 0.7326], ["Mg", 0.0979, 0.0856, 0.8151], ["O", 0.6143, 0.6508, 0.9779], ["Mg", 0.4191, 0.373, 0.6656], ["Mg", 0.3036, 0.4201, 0.5711], ["Mg", 0.6161, 0.0636, 0.7133], ["Mg", 0.7032, 0.5666, 0.575], ["O", 0.3246, 0.7606, 0.8845], ["O", 0.1716, 0.0116, 0.863], ["O", 0.5027, 0.3709, 0.872], ["O", 0.8542, 0.8747, 0.4413], ["N", 0.7333, 0.4588, 0.9352], ["Mg", 0.0099, 0.2997, 0.7708], ["Mg", 0.1487, 0.517, 0.7704], ["Mg", 0.4401, 0.469, 0.7604], ["O", 0.0215, 0.7114, 0.519], ["Mg", 0.3565, 0.6334, 0.5153], ["O", 0.7425, 0.0119, 0.7482], ["O", 0.4302, 0.9292, 0.5588], ["N", 0.1589, 0.1838, 0.7697], ["Mg", 0.8308, 0.3897, 0.8231], ["Mg", 0.6084, 0.3252, 0.9169], ["O", 0.0103, 0.0789, 0.4647], ["O", 0.0667, 0.4127, 0.7268], ["O", 0.3316, 0.5275, 0.9416], ["O", 0.6202, 0.6656, 0.6564], ["Mg", 0.4116, 0.9138, 0.4995], ["Mg", 0.8755, 0.7777, 0.4965], ["O", 0.1705, 0.2502, 0.4681], ["O", 0.4369, 0.5133, 0.7027], ["O", 0.7479, 0.8902, 0.8277], ["O", 0.2689, 0.8479, 0.794], ["O", 0.6014, 0.931, 0.8991], ["Mg", 0.2237, 0.8906, 0.6513], ["O", 0.7607, 0.6615, 0.4663], ["O", 0.3328, 0.7475, 0.6424], ["Mg", 0.7936, 0.1414, 0.7839], ["Mg", 0.8099, 0.8722, 0.5707], ["Mg", 0.6779, 0.5959, 0.7836], ["Mg", 0.0942, 0.5494, 0.5073], ["Mg", 0.4117, 0.7798, 0.5863], ["Mg", 0.981, 0.2608, 0.4707], ["O", 0.9869, 0.4546, 0.4705], ["O", 0.5231, 0.9925, 0.6682], ["O", 0.2037, 0.2774, 0.5598], ["Mg", 0.6601, 0.8784, 0.7788], ["Mg", 0.5014, 0.1896, 0.5127], ["O", 0.1264, 0.1344, 0.9734], ["O", 0.3638, 0.0873, 0.4998], ["O", 0.9762, 0.8567, 0.7542], ["Mg", 0.551, 0.3107, 0.5849], ["O", 0.6048, 0.2347, 0.708], ["Mg", 0.676, 0.2961, 0.6573], ["Mg", 0.1178, 0.2323, 0.9252], ["O", 0.0578, 0.5547, 0.8966], ["Mg", 0.3026, 0.1153, 0.8797], ["Mg", 0.3628, 0.3694, 0.9097], ["Mg", 0.1539, 0.8171, 0.7484], ["O", 0.4665, 0.0396, 0.7482], ["Mg", 0.5327, 0.2437, 0.831], ["Mg", 0.9121, 0.9001, 0.8084], ["Mg", 0.5416, 0.5184, 0.8456], ["O", 0.2545, 0.4968, 0.5203], ["O", 0.4973, 0.5779, 0.4786], ["N", 0.1408, 0.9826, 0.5341], ["Mg", 0.8616, 0.4472, 0.7237], ["N", 0.8337, 0.3153, 0.7683], ["O", 0.1823, 0.649, 0.7315], ["Mg", 0.626, 0.7027, 0.5088], ["O", 0.3316, 0.2437, 0.695], ["O", 0.4991, 0.5955, 0.7956], ["O", 0.3698, 0.466, 0.6201], ["Mg", 0.834, 0.1463, 0.8631], ["O", 0.8712, 0.0037, 0.8974], ["N", 0.2207, 0.286, 0.8795], ["Mg", 0.4723, 0.638, 0.9354], ["O", 0.1373, 0.6207, 0.4468], ["O", 0.8254, 0.9399, 0.5174], ["O", 0.9128, 0.2142, 0.5323], ["O", 0.3301, 0.019, 0.9415], ["Mg", 0.1679, 0.2099, 0.6125], ["O", 0.468, 0.2882, 0.9496], ["Mg", 0.4955, 0.7946, 0.8687], ["Mg", 0.1865, 0.0841, 0.4869], ["Mg", 0.549, 0.4376, 0.5079], ["Mg", 0.968, 0.0379, 0.5225], ["Mg", 0.1972, 0.6761, 0.6113], ["Mg", 0.5069, 0.5706, 0.622], ["Mg", 0.5979, 0.0089, 0.8448], ["Mg", 0.0729, 0.5597, 0.6964], ["O", 0.5605, 0.6438, 0.8865], ["Mg", 0.3861, 0.1185, 0.6536], ["O", 0.7735, 0.1509, 0.6376], ["O", 0.6834, 0.154, 0.8296], ["O", 0.9221, 0.0046, 0.5881], ["O", 0.7653, 0.9119, 0.9687], ["Mg", 0.7347, 0.0471, 0.9319], ["O", 0.0169, 0.29, 0.618], ["Mg", 0.3867, 0.9893, 0.7977]]}, "definitions": "The barrier for holes is the channel's valence edge less the insulator's, and that for electrons is the insulator's conduction edge less the channel's. By our own rule, the glass's valence edge passes over one filled level for every 20 anions, which in oxides usually puts it 0.2 to 0.7 eV under the highest, and with nitrogen can put it further. Its conduction edge passes over up to as many empty levels that are spread over fewer than ten atoms.", "run_times": ["r²SCAN and HSE06 on the channel's crystal in our DFT code (8 atoms): 46 s on 16 vCPUs (Intel Xeon).", "melt, quench and vibrations of the glass with PET-MAD, 6 runs (133 atoms): 2,557 to 3,021 s each on 4 vCPUs (AMD EPYC).", "r²SCAN relaxation of the glass in our DFT code, 6 runs (133 atoms): 213 to 528 s each on 16 vCPUs (AMD EPYC).", "levels of the glass in our DFT code, once with HSE06 and twice with dielectric-dependent PBE0, 6 runs (133 atoms): 305 to 602 s each on 16 vCPUs (AMD EPYC).", "melt and quench of the insulator on the channel with PET-MAD, 10 runs (271 atoms): 662 to 1,746 s each on 16 vCPUs (AMD EPYC, Intel Xeon).", "r²SCAN relaxation of the stack in our DFT code, 10 runs (271 atoms): 202 to 1,113 s each on 16 vCPUs (AMD EPYC, Intel Xeon)."]}